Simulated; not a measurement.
{"formula": "Ba2ZnSnS5", "space_group": "Cmc2_1", "property": "lattice thermal conductivity", "of": {"temperature_K": 600}, "method": {"name": "the phonons' Boltzmann equation with three-phonon, four-phonon and isotope scattering, and wave-like tunnelling between branches, on forces from r²SCAN+rVV10", "program": "The DFT code, phono3py 4.13 and FourPhonon 1.3, with our own scripts for the force constants", "known_error": "In our test of r²SCAN near 300 K on 7 crystals with such strongly damped phonons, it was typically a factor of 1.4 from the measured value, and mostly too low."}, "notes": ["The crystal is taken as perfectly ordered, and any mixing of its elements on one kind of site, as in a solid solution, would usually lower the conductivity, and greatly if their masses differ widely.", "The conductivity is a mean over directions, for the perfect lattice as it is at 0 K, whether or not that survives to this temperature.", "The force constants were fitted to the forces in 78 randomly displaced supercells, with Born charges found by perturbation theory with r²SCAN.", "The strongest bonds set the cubic forces' share, which says little of a loosely held atom.", "The carriers' medians are weighted by the heat that each mode carries, and that of the free path needn't be the product of the other two. These medians follow whichever modes still carry the heat, so more scattering can raise them.", "The carriers' speed along a direction is only its part that way, and the figures that name no direction are of the mean.", "Branches are counted from the lowest at each wavevector.", "The phonons' mesh has 390 wavevectors, and a listed mode's share of the heat is that of all its equivalent wavevectors together. The modes nearest Γ also stand for the longer waves that the mesh misses, so their shares, and those of the lowest frequencies, depend on the mesh.", "Tunnelling between branches is in the conductivity, and is left out of the shares of the heat and of the medians.", "An element's sites are numbered in the order in which the structure lists them.", "Wavevectors q are in the reciprocal axes of the conventional cell. After ≡ comes the shortest equivalent one.", "The values leave out spin–orbit coupling."], "caution": "Some of these results are doubtful; see the notes after them.", "values": {"conductivity_W_per_m_K": 0.85, "conductivity_by_axis_W_per_m_K": {"a": 1.2, "b": 0.6, "c": 0.74}, "isotopically_pure_conductivity_W_per_m_K": 0.86, "conductivity_in_100_nm_grains_W_per_m_K": 0.72, "conductivity_by_axis_within_one_100_nm_grain_W_per_m_K": {"a": 1.1, "b": 0.49, "c": 0.6}, "frequency_below_which_heat_is_carried_in_100_nm_grains_cm-1": {"50%": 37, "90%": 103}, "percent_of_heat_by_the_lowest_three_branches_in_100_nm_grains": 59, "lattice_thermal_diffusivity_mm2_per_s": 0.53, "isochoric_heat_capacity_MJ_per_m3_K": 1.61, "heat_carriers": {"median_free_path_nm": 15, "median_speed_km_per_s": 2.0, "median_lifetime_ps": 5.8, "percent_of_heat_capacity_that_carries_half_the_heat": 0.5}, "heat_carriers_along_the_best_direction": {"median_speed_km_per_s": 1.5, "median_lifetime_ps": 3.5, "percent_of_heat_capacity_that_carries_half_the_heat": 0.86}, "heat_carriers_along_the_worst_direction": {"median_speed_km_per_s": 1.8, "median_lifetime_ps": 14, "percent_of_heat_capacity_that_carries_half_the_heat": 0.08}, "frequency_below_which_heat_is_carried_cm-1": {"50%": 33, "90%": 94}, "percent_of_heat_by_frequency_cm-1": {"0 to 20": 25, "20 to 40": 36, "40 to 60": 16, "60 to 80": 10, "80 to 100": 4, "100 to 120": 2, "120 to 140": 2, "over 140": 4}, "percent_of_heat_by_branch": {"1": 24, "2": 20, "3": 22, "4": 6, "5": 5, "6": 2, "7 to 54": 21}, "modes_that_carry_the_most_heat": [{"branch": 1, "at": "q = (0, 0, 1/5)", "equivalent_wavevectors": 2, "frequency_cm-1": 11, "speed_km_per_s": 2.0, "lifetime_ps": 80, "percent_of_heat": 3.9}, {"branch": 3, "at": "q = (0, 1/3, 1/5)", "equivalent_wavevectors": 4, "frequency_cm-1": 30, "speed_km_per_s": 3.1, "lifetime_ps": 15, "percent_of_heat": 3.3}, {"branch": 1, "at": "q = (1/13, 0, 0)", "equivalent_wavevectors": 2, "frequency_cm-1": 16, "speed_km_per_s": 2.6, "lifetime_ps": 30, "percent_of_heat": 3.0}, {"branch": 3, "at": "q = (0, 0, 1/5)", "equivalent_wavevectors": 2, "frequency_cm-1": 20, "speed_km_per_s": 3.7, "lifetime_ps": 19, "percent_of_heat": 3.0}, {"branch": 3, "at": "q = (0, 1/3, 0)", "equivalent_wavevectors": 2, "frequency_cm-1": 21, "speed_km_per_s": 3.2, "lifetime_ps": 19, "percent_of_heat": 2.9}, {"branch": 2, "at": "q = (1/13, 1/3, 1/5)", "equivalent_wavevectors": 8, "frequency_cm-1": 24, "speed_km_per_s": 2.1, "lifetime_ps": 14, "percent_of_heat": 2.7}, {"branch": 1, "at": "q = (0, 1/3, 0)", "equivalent_wavevectors": 2, "frequency_cm-1": 13, "speed_km_per_s": 1.8, "lifetime_ps": 51, "percent_of_heat": 2.5}, {"branch": 2, "at": "q = (1/13, 0, 1/5)", "equivalent_wavevectors": 4, "frequency_cm-1": 19, "speed_km_per_s": 2.3, "lifetime_ps": 18, "percent_of_heat": 2.4}], "heat_capacity_weighted_anharmonic_linewidth_percent_of_frequency": 7.5, "cubic_forces_at_classical_thermal_displacements_percent_of_harmonic": 29, "four_phonon_percent_of_heat_carrying_phonons_scattering": 13, "tunnelling_percent_of_conductivity": 26}, "structure": {"cell": {"a": 4.01, "b": 18.021, "c": 12.552}, "sites": [["Ba", "4a", 0, 0.1121, 0], ["Ba", "4a", 0, 0.1271, 0.3843], ["Zn", "4a", 0, 0.4369, 0.2547], ["Sn", "4a", 0, 0.2123, 0.6725], ["S", "4a", 0, 0.07, 0.6557], ["S", "4a", 0, 0.2846, 0.0367], ["S", "4a", 0, 0.305, 0.3137], ["S", "4a", 0, 0.3488, 0.6899], ["S", "4a", 0, 0.5003, 0.4094]], "relaxed_in": "r²SCAN+rVV10", "starting_structure": "a calculated one from the Alexandria database"}, "ground_state": {"method": "r²SCAN+rVV10", "program": "dft", "energy_above_hull_meV_per_atom": 49, "magnetic_order": "none"}, "notes_on_the_results": {"notes": ["The conductivity would be 12% higher without four-phonon scattering, and 1% lower in the relaxation-time approximation.", "Our own correction for the longest sound waves, which phono3py's mesh samples poorly, gives 12% of the conductivity.", "The grains' walls are taken to scatter every phonon. The conductivity in grains includes 0.22 W/(m K) of tunnelling, which was calculated again with the walls' scattering added to the modes' widths. The values by axis within one grain include tunnelling.", "Tunnelling isn't calculated again for the mean values without four-phonon scattering and with one isotope of each element, but is held at 0.22 W/(m K).", "By the fitted force constants, the lowest optical mode at Γ is 44 cm⁻¹, with 68% of its kinetic energy on Ba (52% on Ba1 and 16% on Ba2) and 20% on S; and the lowest mode of the waves that double the cell, at the zone-boundary point q = (1, 0, 0) ≡ (0, 1, 0), is 23 cm⁻¹, moving the atoms mostly along c, with 62% of its kinetic energy on Ba (32% on Ba2 and 30% on Ba1), 18% on Sn and 18% on S. Under 40 cm⁻¹ the fit can be off by tens of cm⁻¹, and can hide a weak instability. A mode can be low because its atoms are heavy, so these shares needn't show which atom is held most loosely.", "At 600 K its phonons are strongly damped. Heat then also shifts their frequencies, which is left out, and can change the value by a third or more.", "A separate calculation of its harmonic spectrum, by frozen waves, found no imaginary mode at its own wavevectors.", "The remaining notes are on the crystal's structure and ground state.", "At its size, the gap in r²SCAN+rVV10 is typically 20 to 40% too narrow, by our tests, and can be under half the real one."]}, "run_times": {"this_property": ["Drawing of randomly displaced supercells: 1 s on 4 vCPUs (Intel Xeon).", "r²SCAN+rVV10 single point, 82 runs: from 11 s (54 atoms, 2×2×2 k-mesh) to 89 s (90 atoms, 12 k-points) on 16 vCPUs, summing to 40 min.", "r²SCAN DFPT permittivity and Born charges with their ground state (18 atoms, 81 k-points, further k-points of its own for the field's response): 2.8 min on 16 vCPUs (Intel Xeon).", "phono3py and FourPhonon, phonon Boltzmann transport with three-phonon scattering and randomly sampled four-phonon processes, after a fit of force constants to given forces (18 atoms, 390 three-phonon q-points): 9.4 min on 16 vCPUs (AMD EPYC).", "Together these used 14 vCPU-hours."]}}